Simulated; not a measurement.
{"formula": "Ca3Al2O6", "space_group": "I4/mmm", "property": "point defect", "of": {"defect": "N on O's site", "site": ["O", "4e", 0, 0, 0.3031]}, "method": {"name": "HSE06 supercell at one k-point, with the atoms held where r²SCAN left them after a search in PBEsol, and corrected for its size", "program": "VASP 6.6.1, with our DFT code for the band gap and the permittivities, and pydefect 0.10.1 for the correction"}, "notes": ["Charges from +1 to −1 were calculated, in a supercell of 99 atoms whose images lie 11.0 Å apart. There, at one mean-value k-point, away from Γ, VASP relaxed eleven defect structures with PBEsol, and then, with r²SCAN, the best at each charge that the defect held. A relaxation stops, often at its first step in the second functional, once it is predicted to gain under 4 meV more in the first or 8 meV in the second, and that gain is counted. One that runs out of steps may have up to 50 meV left. The size correction (after Kumagai and Oba) uses a static permittivity of 12.1 to 17.3 by axis. Of two sites it is on the one that is lowest at a charge of −1, by 0.09 eV in PBEsol. Its other charges were started only there, and on another site its levels may differ.", "Only the nearest neighbours are listed, so longer bonds may be left out.", "The remaining notes are on the crystal's structure and ground state.", "The gap in r²SCAN is typically 20 to 30% too narrow, by our tests."], "caution": "Some of these results are doubtful; see the notes after them.", "structure": {"cell": {"a": 3.655, "c": 18.892}, "sites": [["Ca", "2a", 0, 0, 0], ["Ca", "4e", 0, 0, 0.1829], ["Al", "4e", 0, 0, 0.3975], ["O", "4e", 0, 0, 0.3031], ["O", "8g", 0, 0.5, 0.0832]], "relaxed_in": "r²SCAN", "starting_structure": "a calculated one from the Open Quantum Materials Database"}, "values": {"host_band_gap_eV": 4.21, "stable_charges": [1, 0, -1], "transition_levels": [{"charges": "+1/0", "above_valence_band_eV": 0.21, "below_conduction_band_eV": 3.99}, {"charges": "0/-1", "above_valence_band_eV": 1.37, "below_conduction_band_eV": 2.84}]}, "ground_state": {"method": "r²SCAN", "program": "our DFT code", "energy_above_hull_meV_per_atom": 42, "magnetic_order": "none"}, "notes_on_the_results": {"notes": ["VASP then ran HSE06 on three of the defect's structures and on the perfect cell, with the atoms held. Those are the states that were stable in r²SCAN or might become so, and the hybrid hasn't tested any other charge. The valence-band top is the perfect cell's highest level, moved by r²SCAN's step from its k-point to the true top, and the gap of 4.2 eV is HSE06's by our DFT code.", "As the Fermi level rises through the gap, the defect's charge goes from +1 to 0, then −1. (+1/0) lies 0.21 eV above the valence-band top and 3.99 eV below the conduction-band bottom. (0/−1) lies 1.37 eV above the valence-band top and 2.84 eV below the conduction-band bottom.", "Counting from the valence-band top, the study from r²SCAN's energies, in the same gap, has (+1/0) at 0.01 eV; (0/−1) at 1.41 eV.", "At a charge of −1, it has 1 Al at 1.82 Å and 5 Ca at 2.25 to 2.52 Å, where O had 1 Al at 1.78 Å and 5 Ca at 2.27 to 2.60 Å. At a charge of 0, with one unpaired electron and 82% of the atoms' spin on one N, it has 1 Al at 1.87 Å and 5 Ca at 2.34 to 2.65 Å, where O had 1 Al at 1.78 Å and 5 Ca at 2.27 to 2.60 Å. At a charge of +1, it has 1 O at 1.63 Å, 1 Al at 1.84 Å and 3 Ca at 2.37 to 2.50 Å, where O had 1 Al at 1.78 Å and 5 Ca at 2.27 to 2.60 Å (of which 2 Ca are now 2.91 Å away), and lies 0.3 Å off the site, and one O atom has moved 1.0 Å towards the defect's site.", "HSE06 often makes so wide a gap too narrow, by a few tenths of an eV or, in the widest, by over 2 eV, so levels may lie further from one edge or both than is given, and one just inside the true gap may be missed."], "on_the_method": {"known_error": "Only two deep acceptors' levels were checked, which were 0.06 and 0.13 eV deeper than measured."}}, "run_times": {"this_property": ["Our DFT code, r²SCAN single point (11 atoms, 100 k-points): 6 s on 4 vCPUs (Intel Xeon Platinum 8488C).", "Our DFT code, HSE06 single point with band energies (11 atoms, 49 k-points, bands at 1 k-point): 10 s on 16 vCPUs (AMD EPYC).", "Our DFT code, r²SCAN single point with band energies (11 atoms, 144 k-points, bands at 4 k-points): 5 s on 4 vCPUs (Intel Xeon 6975P-C).", "Our DFT code, r²SCAN DFPT Γ-point phonons, permittivity and Born charges with their ground state (11 atoms, 100 k-points, further k-points of its own for the field's response): 15 s on 16 vCPUs (AMD EPYC).", "pydefect, finite-size charge corrections, 12 runs: 2 to 4 s each on 4 vCPUs, summing to 32 s.", "Its runs, timed or not, include those on the perfect crystal, and the semilocal search for the defect's structures."]}}